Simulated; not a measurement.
{"formula": "Mn3Si2Se6", "space_group": "P-31c", "property": "refractive index and optical absorption", "method": {"name": "r²SCAN by independent particles, moved to HSE06's gap, without excitons, local fields, phonons or spin–orbit coupling", "program": "dft", "known_error": "We have no test on magnets, and in our tests on 54 other crystals with direct gaps over 1.2 eV, it missed the refractive index measured below the gap by 3% on average."}, "notes": ["In a magnet one shift for all transitions is crude, and those within an ion's own shell, which colour many such crystals, are missing.", "The onsets share the error of HSE06's gap. In our tests on eight chalcogenides of divalent manganese, HSE06 missed the measured gap by 0.3 eV on average, and was about 1 eV too narrow in the one oxide.", "Coordinates of k are in the reciprocal axes of the conventional cell.", "The remaining notes are on the crystal's structure and ground state.", "r²SCAN can choose the wrong magnetic order, or give one to a crystal that really has none."], "caution": "The crystal's structure or ground state is in some doubt; see the notes after the results.", "values": {"refractive_index_at_long_wavelengths": 2.67, "electronic_permittivity": 7.11, "refractive_index_at_589_nm": 2.88, "refractive_index_at_589_nm_by_polarisation": {"across c": 2.95, "along c": 2.74}, "birefringence_at_long_wavelengths": 0.18, "birefringence_at_589_nm": 0.215, "abbe_number": null, "onset_of_direct_absorption_at_1_per_μm_eV": 2.62, "onset_above_band_gap_eV": 0.44, "onset_of_direct_absorption_at_10_per_μm_eV": 3.08, "direct_absorption_at_589_nm_per_μm": 0, "efficiency_of_an_ideal_solar_cell_0.5_μm_thick_by_direct_absorption_percent": 8.6}, "structure": {"cell": {"a": 6.501, "c": 13.514}, "sites": [["Mn", "2c", "1/3", "2/3", 0.25], ["Mn", "4f", "1/3", "2/3", -0.0037], ["Si", "4e", 0, 0, 0.0849], ["Se", "12i", -0.0038, 0.3385, 0.6265]], "relaxed_in": "r²SCAN", "starting_structure": "a calculated one from the Materials Project"}, "ground_state": {"method": "r²SCAN", "program": "dft", "energy_above_hull_meV_per_atom": 9, "magnetic_order": "ferrimagnetic"}, "notes_on_the_results": {"notes": ["Every transition is moved up by 0.82 eV, which makes the least direct gap 2.39 eV, as in HSE06. The band gap in HSE06 is 2.18 eV, and without a phonon or the flip of a spin nothing is absorbed between the two.", "The transition across r²SCAN's least direct gap, at a point near k = (0.33, 0.33, 0.44), is forbidden or nearly so: its Kane energy 2|p|²/m is under 0.01 eV. The first transition at that point whose mean Kane energy is 1 eV or more lies 0.74 eV higher.", "Some polarisation reaches 1 per μm at 2.57 eV, and at 2.69 eV all of them do, a spread of 0.11 eV. By axis, it is first reached at 2.69 eV across c and 2.57 eV along c. In between, the strongest absorption falls back to 1.6 per μm, at 2.68 eV.", "Up to 9 eV, the mean ε₂, smoothed by 0.1 eV, has peaks of 9.6 at 4.8 eV and 9.5 at 7.3 eV.", "The mean index rises by 0.2404 from 656 to 486 nm, for an Abbe number of 7.8, which doesn't count, since the crystal absorbs at or near those wavelengths.", "Sunlight (AM1.5G) offers 10.9 mA/cm² above the band gap of 2.18 eV, of which a film 500 nm thick on a mirror, with no reflection at its front, absorbs 5.0 by direct transitions. With only the radiative loss of a perfect absorber with that gap, a film's efficiency would be 8.6%.", "The remaining notes are on the crystal's structure and ground state.", "In rougher runs, whose k-points may differ, another magnetic order lies only 0.3 meV per Mn below the one that is given, and has a gap in r²SCAN that is about 0.5 eV wider.", "Without a U, the gap in r²SCAN of a compound with moments on an open d shell can be several times too narrow."]}, "run_times": {"this_property": ["HSE06 single point with band energies (22 atoms, 32 k-points, bands at 3 k-points, spin-polarised): 2.7 min on 32 vCPUs (Intel Xeon).", "r²SCAN single point with independent-particle optics (22 atoms, 108 k-points, 277 bands, k·p interpolation between the k-points, spin-polarised): 85 s on 16 vCPUs (AMD EPYC).", "r²SCAN single point with independent-particle optics (22 atoms, 108 k-points, 1 k-point for the optics, 67 empty bands, spin-polarised): 37 s on 16 vCPUs (AMD EPYC).", "Together these used 2.0 vCPU-hours."]}}